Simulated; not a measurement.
{"formula": "Tm2HgSe4", "space_group": "Fd-3m", "property": "refractive index and optical absorption", "method": {"name": "r²SCAN+rVV10 by independent particles, moved to HSE06's gap, without excitons, local fields, phonons or spin–orbit coupling", "program": "our DFT code", "known_error": "We have no test with 4f electrons held in the core, and in our tests on 54 other crystals with direct gaps over 1.2 eV, it missed the refractive index measured below the gap by 3% on average."}, "notes": ["The remaining notes are on the crystal's structure and ground state.", "Tm is calculated as trivalent, with its 4f electrons held in the core, so their moment and levels are left out. Its PAW file is pslibrary's, regenerated with an added f projector that was set by agreement with VASP.", "Tm's empty 4f level may really lie below the conduction band, and narrow the gap.", "Without spin–orbit coupling, a narrow gap in r²SCAN+rVV10 of a compound of Sb, Te, Hg or Tl can be too wide as well as too narrow."], "caution": "Some of these results are doubtful; see the notes after them.", "values": {"refractive_index_at_long_wavelengths": 2.84, "electronic_permittivity": 8.08, "refractive_index_at_589_nm": 2.91, "abbe_number": null, "onset_of_direct_absorption_at_1_per_μm_eV": 0.62, "onset_above_band_gap_eV": 0.0, "onset_of_direct_absorption_at_10_per_μm_eV": 2.76, "direct_absorption_at_589_nm_per_μm": 3.1, "efficiency_of_an_ideal_solar_cell_0.5_μm_thick_by_direct_absorption_percent": 18.5}, "structure": {"origin_choice": 2, "cell": {"a": 11.565}, "sites": [["Tm", "16c", 0, 0, 0], ["Hg", "8b", 0.375, 0.375, 0.375], ["Se", "32e", 0.2421, 0.2421, 0.2421]], "relaxed_in": "r²SCAN+rVV10", "starting_structure": "a calculated one from the Open Quantum Materials Database"}, "ground_state": {"method": "r²SCAN+rVV10", "program": "our DFT code", "energy_above_hull_meV_per_atom": 18, "magnetic_order_without_4f_moments": "none"}, "notes_on_the_results": {"notes": ["Every transition is moved up by 0.42 eV, which makes the least direct gap 0.61 eV, as in HSE06. That is also its band gap.", "The transition across r²SCAN+rVV10's least direct gap, at Γ, is allowed: its Kane energy 2|p|²/m is 3.04 eV, as a mean over polarisations. That is summed over the 3 transitions within about 0.03 eV of the lowest.", "Up to 8 eV, the mean ε₂, smoothed by 0.1 eV, has peaks of 1.7 at 0.8 eV, 13 at 4.0 eV and 9.3 at 7.2 eV.", "Light of 589 nm lies above the direct gap, so the index there is the real part of a complex one, which we haven't tested and which can change fast with the wavelength. The index rises by 0.2947 from 656 to 486 nm, for an Abbe number of 6.5, which doesn't count, since the crystal absorbs at or near those wavelengths.", "Sunlight (AM1.5G) offers 61.7 mA/cm² above the band gap of 0.61 eV, of which a film 500 nm thick on a mirror, with no reflection at its front, absorbs 58.5. With only the radiative loss of a perfect absorber with that gap, a film's efficiency would be 18.5%. That is as uncertain as the absorption near the edge.", "The shift exceeds the gap that it corrects, so the strength of the absorption near the edge is uncertain. The 4f electrons of Tm are held in the core, so every transition from or to them is missing, and the real crystal can absorb light below these onsets.", "Spin–orbit coupling, which is left out, may take much of so narrow a gap or invert it, which would make this spectrum's edge false.", "The onsets share the error of HSE06's gap. We have no test on a narrow gap among heavy atoms with 4f electrons in the core, and in our tests on 56 compounds of Tl, Pb or Bi, HSE06 without spin–orbit coupling missed the measured gap by 0.5 eV on average, and was usually too wide.", "The remaining notes are on the crystal's structure and ground state.", "A further run in VASP shows that spin–orbit coupling may open, close or invert a gap in the ground state."]}, "run_times": {"this_property": ["Our DFT code, HSE06 single point (14 atoms, 4×4×4 k-mesh): 58 s on 16 vCPUs (AMD EPYC).", "Our DFT code, HSE06 single point with band energies (14 atoms, 4×4×4 k-mesh, bands at 2 k-points): 2.1 min on 16 vCPUs (AMD EPYC).", "Our DFT code, r²SCAN+rVV10 single point with independent-particle optics (14 atoms, 5×5×5 k-mesh, 195 bands, k·p interpolation between the k-points): 56 s on 4 vCPUs (AMD EPYC).", "Our DFT code, r²SCAN+rVV10 single point with independent-particle optics (14 atoms, 5×5×5 k-mesh, 1 k-point for the optics, 39 empty bands): 27 s on 4 vCPUs (AMD EPYC).", "Together these used 54 vCPU-minutes."]}}